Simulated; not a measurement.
{"formula": "Na3Ca3InP4", "space_group": "P6_3mc", "property": "dielectric response", "method": {"name": "r²SCAN perturbation theory, at 0 K", "program": "dft", "known_error": "In our tests against measurements, in r²SCAN, electronic permittivities of main-group and closed-shell compounds were typically 4% too high (65 crystals), and static ones under 20 were 4% off (85, mostly measured at room temperature)."}, "notes": ["In our tests on crystals that have gaps under 1.5 eV and no Pb or Bi, the electronic permittivity was up to 40% off.", "The indices and the reflectance, at normal incidence, hold well below the gap and above the vibrations, and the polarisability is by Clausius and Mossotti's relation. A single permittivity is a mean over directions, and the single index and the reflectance follow from the mean electronic permittivity. The principal indices are listed lowest first, and the birefringence is their spread.", "Tensors have x along a and y in the plane of a and b, and a Born tensor is that of the atom at its site's listed position, with a row for each direction of the field. An element's sites are numbered in the structure's order.", "The listed frequencies are harmonic, at Γ and transverse, with each degenerate set given once. Stability away from Γ wasn't calculated.", "The static permittivity is for a cell that keeps its shape, so it leaves out any part from a piezoelectric strain.", "The remaining notes are on the crystal's structure and ground state.", "The gap in r²SCAN is typically 20 to 30% too narrow, by our tests."], "caution": "Some of these results are doubtful; see the notes after them.", "structure": {"cell": {"a": 9.354, "c": 7.103}, "sites": [["Na", "6c", 0.1364, 0.8636, 0], ["Ca", "6c", 0.472, 0.528, 0.3372], ["In", "2b", "1/3", "2/3", 0.7171], ["P", "2b", "1/3", "2/3", 0.0799], ["P", "6c", 0.1862, 0.8138, 0.5988]], "relaxed_in": "r²SCAN", "starting_structure": "a measured one from the Crystallography Open Database"}, "values": {"static_permittivity": 14.9, "electronic_permittivity": 6.59, "ionic_permittivity": 8.27, "refractive_index": 2.57, "principal_refractive_indices": [2.522, 2.522, 2.656], "birefringence": 0.134, "reflectance_below_the_gap": 0.193, "electronic_polarisability_Å3_per_formula_unit": 41.8, "static_permittivity_tensor": [[14.2, 0, 0], [0, 14.2, 0], [0, 0, 16.1]], "electronic_permittivity_tensor": [[6.36, 0, 0], [0, 6.36, 0], [0, 0, 7.06]], "born_charges_e": [{"site": "Na", "mean": 1.09, "tensor": [[1.03, 0.21, -0.05], [0.21, 1.27, 0.03], [-0.13, 0.07, 0.96]]}, {"site": "Ca", "mean": 2.11, "tensor": [[2.37, -0.71, -0.54], [-0.71, 1.55, 0.31], [-0.07, 0.04, 2.41]]}, {"site": "In", "mean": 1.73, "tensor": [[1.48, 0, 0], [0, 1.48, 0], [0, 0, 2.22]]}, {"site": "P1", "mean": -3.08, "tensor": [[-2.6, 0, 0], [0, -2.6, 0], [0, 0, -4.04]]}, {"site": "P2", "mean": -2.74, "tensor": [[-2.63, -0.19, -0.21], [-0.19, -2.84, 0.12], [-0.06, 0.03, -2.76]]}], "infrared_active_frequencies_cm-1": [78, 100, 104, 142, 142, 149, 162, 176, 183, 183, 187, 194, 209, 257, 301, 326, 332], "permittivity_that_each_adds": [0.36, 0.51, 0.18, 0.03, 0.15, 0.18, 0.24, 2.6, 0.63, 0.03, 1.72, 0.04, 0.72, 0.24, 0.27, 0.34, 0.01], "other_optical_frequencies_cm-1": [59, 82, 85, 87, 92, 98, 114, 116, 136, 143, 144, 148, 154, 183, 195, 200, 218, 230, 248, 248, 250, 252, 304, 316, 334], "highest_polar_longitudinal_frequency_cm-1": 348}, "ground_state": {"method": "r²SCAN", "program": "dft", "energy_above_hull_meV_per_atom": 5, "magnetic_order": "none"}, "notes_on_the_results": {"notes": ["The k-mesh may be coarse for the vibrations. It wasn't refined further, since a small error in their forces would change the static permittivity by under 4%.", "The least direct gap is only 1.30 eV in r²SCAN, whose gaps are usually too narrow, so the electronic permittivity and the figures that grow with it may be too large. In our tests r²SCAN's ε∞ was 7% above measurement in GaAs, but 29% in Cu₂O, whose band edge has d states.", "Of the 8.27 that the ions add to the mean permittivity, 2.60 comes from the vibration at 176 cm⁻¹ (kinetic energy 69% Ca and 18% P), 1.72 from that at 187 cm⁻¹ (37% P, 33% Ca and 30% Na) and 0.72 from that at 209 cm⁻¹ (60% P, 29% Ca and 10% Na). The lowest vibration that adds 0.1 or more is at 78 cm⁻¹ (78% Na and 10% In), and adds 0.36. The polar vibrations' mean frequency, weighted by what each adds and taken over inverse squares, is 157 cm⁻¹.", "The lowest optical vibration's kinetic energy is 45% Ca, 35% P and 17% Na, and the highest one's 90% P."]}, "run_times": {"this_property": ["r²SCAN DFPT Γ-point phonons, permittivity and Born charges with their ground state (22 atoms, 80 k-points, further k-points of its own for the field's response): 80 s on 16 vCPUs (AMD EPYC)."]}}